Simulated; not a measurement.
{"film": "amorphous Ga–Zn oxide (Ga:Zn = 1:5)", "defect": "an oxygen vacancy", "method": "Plane-wave PAW DFT in VASP 6.6.1, with the potentials In_d, Ga_d_GW, Zn, O and H, at 450 eV, in a periodic amorphous cell of about 72 metal atoms, made self-consistent at the one k-point (¼, ¼, ¼). Each run begins with a rough one in PBEsol, which in a charged cell gives a BRMIX warning, as it starts from neutral atoms. Every run is a single point at a structure that r²SCAN relaxed in our DFT code, in a cell that a learned potential had quenched. A defect's structure is a minimum from a search about one site. It needn't be the lowest there, nor its charge the stable one. The cell has one defect for about 100 O, and a uniform background cancels any charge. Its O are matched to the perfect film's by the least movement, which also names any vacant site, and a distance from the defect is from the nearest of that site and its H. r²SCAN and LAK are meta-GGAs, and HSE06 is a screened hybrid. A quadrupole coupling, as NMR sees it, is C_Q = eQV_zz/h, where V_zz is the largest principal value in size of the electric field gradient at the nucleus, with the atoms at rest and no spin. η is that tensor's asymmetry, from 0 to 1, and near 1 the sign of C_Q means little. Q is 2.85783 for ²H, −25.58 for ¹⁷O, 772 for ¹¹⁵In, 107 for ⁷¹Ga and 122 for ⁶⁷Zn, in mb (Pyykkö, Mol. Phys. 116, 1328, 2018), the last good to 8%. The cores are frozen, so their polarisation is left out. The atoms described are any H, any hydroxyl's O, the nearest metal to any H on metal and, where electrons are trapped, the nearby metal or pair of metals whose spheres gain most s electrons in r²SCAN. Beside an H, those must also match the metals that hold the electrons in our DFT code. If that leaves no O or no metal, the most changed one is added, which is that within 4 Å whose 1s level the defect moves most, up or down. In, Ga and Zn count as bonded to O within 2.65, 2.35 and 2.5 Å, and to H within 2.45, 2.2 and 2.25, and H to O within 1.3.", "film's_making": "The film is modelled by 7 cubic, periodic and stoichiometric cells of 150 atoms, with no surface and no hydrogen of their own. A learned potential cooled each from a melt, at 30 K/ps from 1,900 to 700 K, at no pressure. Most compositions were cooled more slowly, but those like this one then tend to crystallise. 1 more of this film's cells was dropped for beginning to crystallise. r²SCAN relaxed the cells to zero pressure, though a cube keeps a shear stress of about 1 GPa, and aged them: it put a vacancy (neutral, and +2) or a proton at each O, or a hydride beside each metal atom, relaxed, undid that and relaxed again, and kept any form that was over 0.04 eV lower with no O–O or metal–metal bond. A wider search can still find lower ones. A sputtered or ALD film isn't made so, and its structure may differ.", "known_errors": "Against PySCF's r²SCAN with all electrons in 11 small molecules, the gradients at In, Ga and Zn were on average 10 to 12% too small with the usual potentials, and 2 to 4% with semicore ones, which free the next s and p shells. With either they were about 4% too small at O, and 3% too large at H. In four cells of amorphous InGaZnO₄, semicore potentials raised In's by 10%, Ga's by 9% and Zn's by 4%. No value here is corrected for that. In five defects' cells with the usual potentials, a cutoff of 600 eV or four k-points moved an element's in r²SCAN by under 1% on average. No larger cell was tried, and no second code has repeated a film.", "lab_check": "Against seven measured couplings of Zn, Ga and O in crystalline oxides and hydroxides, r²SCAN's median miss was 20%, which misses our bar of 15%, LAK's 20% and HSE06's 18%. r²SCAN's were 20 to 26% too small at three Ga, 43% at the one Zn, and up to 17% too large at three O. With semicore potentials, which we tried afterwards, its median miss was 18%. We found none at In or H, or in a film.", "series": "Quadrupole couplings: oxygen vacancies in amorphous Ga–Zn oxide (Ga:Zn = 1:5)", "cell": {"name": "cell 5, site 116", "atoms_with_no_defect": "Ga12 Zn60 O78", "side_Å": 12.34, "film's_density_g/cm³": 5.27}, "charge": "+2", "metals_about_the_vacant_site_in_the_perfect_film": "GaZn3", "atoms_within_4_Å_of_the_defect_or_described_below,_by_their_numbers_in_this_cell,_xyz_in_Å": "the vacant site: 0.00 0.00 0.00; Zn 49: 1.91 -1.29 -0.26; Zn 21: 0.20 1.21 2.02; Zn 68: -0.49 2.36 -0.79; O 146: 0.50 2.64 0.75; O 126: -1.76 0.99 2.06; O 96: 1.64 -1.20 -2.14; O 141: 0.98 -2.84 0.33; O 136: 1.43 -0.17 2.68; Ga 1: -0.84 -2.97 0.09; O 122: -1.54 -2.26 -1.48; O 108: -0.18 1.83 -2.54; O 78: -1.77 -2.19 1.43; O 114: 3.32 -0.38 0.59; Zn 25: -2.86 -0.62 1.75; Zn 24: 1.08 0.48 -3.23; Zn 60: -0.27 -1.89 -2.89; O 98: -2.39 2.58 -0.58; Zn 23: -3.36 -1.52 -1.28; Zn 34: -3.63 1.14 -1.07; Zn 66: -1.80 0.96 -3.40; Zn 28: -2.58 2.69 1.41", "about_this_form": ["The film doesn't go back once this defect is undone, so its changes include a lasting rearrangement."], "nuclei": [{"nucleus": "¹⁷O of atom 141", "is": "the most changed O within 4 Å", "neighbours_(and_how_many_O_each_metal_has)": "Ga at 1.84 Å (4 O), Zn at 1.91 Å (3 O), Zn at 1.99 Å (4 O)", "from_the_defect_Å": 3.03, "in_the_perfect_film": "Ga at 1.83 Å (4 O), Zn at 1.92 Å (4 O), Zn at 2.01 Å (4 O)", "moved_from_there_Å": 0.23, "in_the_perfect_film_in_r²SCAN": {"C_Q_MHz": 2.85, "η": 0.67}, "C_Q_MHz": {"r²SCAN": -3.09, "LAK": -2.94, "HSE06": -3.24}, "η": {"r²SCAN": 0.86, "LAK": 0.82, "HSE06": 0.86}}, {"nucleus": "⁶⁷Zn of atom 49", "is": "the most changed metal within 4 Å", "neighbours": "O at 1.89, 1.90 and 1.91 Å; nearest metal Ga at 2.88 Å", "from_the_defect_Å": 2.32, "in_the_perfect_film": "O at 1.90, 1.93, 2.01 and 2.03 Å; nearest metal Ga at 2.63 Å", "moved_from_there_Å": 0.41, "in_the_perfect_film_in_r²SCAN": {"C_Q_MHz": 17.9, "η": 0.96}, "C_Q_MHz": {"r²SCAN": 55.2, "LAK": 56.1, "HSE06": 55.6}, "η": {"r²SCAN": 0.17, "LAK": 0.17, "HSE06": 0.19}}], "other_atoms_within_4_Å": {"columns": "the atom (and its neighbours), its distance from the defect in Å, C_Q in MHz in the perfect film in r²SCAN, the same here in r²SCAN, LAK and HSE06, and η here in r²SCAN", "rows": ["Zn 21 (4 O, was 5 O) 2.37 -12.5 19.7 20.2 20.1 0.40", "Zn 68 (3 O, was 4 O) 2.53 -22.0 59.3 60.1 59.9 0.28", "O 146 (GaZn2) 2.79 -3.88 5.85 5.48 6.02 0.38", "O 126 (Zn4) 2.88 1.01 -0.84 -0.75 -0.89 0.30", "O 96 (GaZn3) 2.95 -3.91 4.34 4.17 4.44 0.73", "O 136 (GaZn2) 3.04 -4.94 -4.89 -4.66 -5.07 0.89", "Ga 1 (4 O) 3.08 -13.7 23.5 23.5 24.5 0.21", "O 122 (GaZn3) 3.11 2.80 2.26 2.08 2.34 0.36", "O 108 (Zn4) 3.13 -1.14 1.43 1.38 1.46 0.95", "O 78 (GaZn2, was GaZn3) 3.16 3.66 -5.55 -5.28 -5.75 0.90", "O 114 (GaZn3) 3.39 -1.65 1.77 1.62 1.86 0.88", "Zn 25 (4 O) 3.41 16.7 18.7 19.2 19.0 0.43", "Zn 24 (4 O) 3.44 24.2 -22.0 -22.3 -22.9 0.86", "Zn 60 (4 O) 3.46 29.1 33.1 33.6 33.7 0.47", "O 98 (Zn4) 3.57 -1.84 1.66 1.47 1.75 0.77", "Zn 23 (4 O) 3.90 16.4 16.9 17.2 17.3 0.79", "Zn 34 (4 O) 3.96 19.2 18.5 18.7 18.7 0.86", "Zn 66 (4 O) 3.96 31.9 30.6 31.1 30.9 0.25", "Zn 28 (4 O) 3.99 -18.1 -15.4 -15.5 -16.1 0.29"]}, "run_times": ["r²SCAN ground state, with core levels and field gradients, in VASP, 2 runs (149 to 150 atoms): 360 to 395 s each on 16 vCPUs (AMD EPYC, Intel Xeon).", "LAK ground state, with core levels and field gradients, in VASP (149 atoms): 317 s on 16 vCPUs (AMD EPYC).", "HSE06 ground state, with core levels and field gradients, in VASP (149 atoms): 2,305 s on 16 vCPUs (AMD EPYC)."]}